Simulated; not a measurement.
{"formula": "La3NiPt", "space_group": "P2_1/m", "property": "magnetic ground state among collinear orders", "method": {"name": "r²SCAN", "program": "dft", "known_error": "On metals with no moment on V to Ni or in an f shell in our tests, it told rightly whether a magnet has a net moment or is an antiferromagnet in 4 of 7, gave moments to 7 of 18 that have no magnetic order, and made weak magnets' moments several times too large. Its competing phases and elements may have used any of our builds. Put on one zero, their energies agreed within 0.13 meV per atom in nine of ten, but about one magnetic run in fifty ended in another state."}, "notes": ["The moments are spins alone, and a site's is that within a sphere whose radius is about 0.4 of its atom's shortest bond.", "A label such as La2 counts that element's sites, in the structure's order.", "The values with spin–orbit coupling rest on a further run, with no atom moved and the spins started along c. All the others leave it out.", "The polarisation is averaged over about 0.1 eV."], "caution": "Some of these results are doubtful; see the notes after them.", "values": {"magnetic_order": "ferromagnetic", "kind_of_order_is_decided_in_this_method": false, "net_moment_μB_per_formula_unit": 0.11, "magnetisation_T": 0.009, "site_moments_μB": {"La2": 0.06}, "spin_polarisation_at_fermi_level_percent": 13, "with_spin_orbit": {"net_spin_moment_μB_per_formula_unit": 0.13}, "without_it_on_the_same_k_points": {"net_spin_moment_μB_per_formula_unit": 0.14}, "list_of_orders": [{"order": "parallel spins", "energy_meV_per_magnetic_atom": 0}, {"order": "no moments", "energy_meV_per_magnetic_atom": 2.5}]}, "structure": {"cell": {"a": 8.457, "b": 4.008, "c": 8.404, "beta": 107.92}, "sites": [["La", "2e", 0.0674, 0.25, 0.2485], ["La", "2e", 0.3192, 0.25, 0.9764], ["La", "2e", 0.6444, 0.25, 0.3951], ["Ni", "2e", 0.0692, 0.25, 0.5759], ["Pt", "2e", 0.6439, 0.25, 0.7527]], "relaxed_in": "r²SCAN", "starting_structure": "a calculated one from the Alexandria database"}, "ground_state": {"method": "r²SCAN", "program": "dft", "energy_above_hull_meV_per_atom": 35}, "notes_on_the_results": {"notes": ["By their coarse meshes of k-points, the list's energies can be several meV off.", "The magnetic order is undecided, since the lowest states are too close to rank with confidence. The values are for one of them. DFT often gives a metal weak moments that the real one lacks, so this one's may not be real.", "No state is clearly lower than this one, of those found from seven collinear starts. The list's distances and energies, per magnetic atom, are from rougher runs with fewer k-points, on the structure relaxed from parallel spins. With the full k-points, and relaxed only where that promised a gain, the best other state lies 1.7 meV per magnetic atom higher. One rougher run, whose opposed spins are slight within the atomic spheres, ended 1.1 meV per magnetic atom below parallel spins, and isn't counted among the other states. The atoms that count as magnetic here are 1/3 of the La."]}}